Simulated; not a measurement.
{"series": "Ions by the loss of X from Mn(CO)3X, in the gas", "what_changes": "the ligand X", "about": "These values are gathered from the members' own records, and the series may have further members that aren't given here. A pair of members is compared in the methods that have both. The methods disagree on it if two put it in opposite orders, each by more than any stated margin, and it's otherwise too close to tell if one is within that margin. Signs are counted likewise. A percentage is null where the mean size is within the margin. Agreement between methods doesn't show that they're right.", "quantities": [{"quantity": "the threshold at 0 K of dissociative attachment, with the electron on what is lost, in eV", "methods_and_checks": ["A threshold is the least energy that an electron has to bring for the parts at rest, with no barrier or resonance calculated, and a negative one means that the step gives out energy. Single points in PySCF, in a triple-zeta basis with diffuse functions (quadruple zeta for CCSD(T)), on ωB97X-D3(BJ) structures, with a shared spin–orbit shift and, unless the value is vertical, zero-point energy. A member may never have been made. Each ion has the lowest form that any start reached. Other isomers weren't searched for, and may lie lower. Thresholds of attachment aren't checked against measurements."], "members": [{"member": "e⁻ + Mn(MeCp)(CO)3 → Mn(CO)3 + MeCp⁻ (X = MeCp, methylcyclopentadienyl)", "note": "The double hybrid lies 1.48 eV outside the other functionals' range for this value. Either side may be wrong, as where one determinant describes a species badly. In the reference determinant of B2GP-PLYP-D3(BJ), Mn(CO)3 is a mixture of spins (⟨S²⟩ is 4.45, against 3.75 for a pure quartet), which makes B2GP-PLYP-D3(BJ) less sure.", "ωB97M-V": 3.04, "PBE0-D3(BJ)": 2.86, "r²SCAN-D4": 3.3, "B2GP-PLYP-D3(BJ)": 4.78}, {"member": "e⁻ + MnH(CO)3 → Mn(CO)3 + H⁻ (X = H)", "note": "The methods disagree on the spin of MnH(CO)3: the singlet is lower in B2GP-PLYP-D3(BJ), by up to 0.39 eV. The relaxed MnH(CO)3 is taken as the triplet in every method. In the reference determinant of CCSD(T), MnH(CO)3 is a mixture of spins (⟨S²⟩ is 2.23, against 2.00 for a pure triplet), which makes CCSD(T) and B2GP-PLYP-D3(BJ) less sure. Its own record has more doubts.", "ωB97M-V": 1.83, "PBE0-D3(BJ)": 1.81, "r²SCAN-D4": 1.78, "B2GP-PLYP-D3(BJ)": 2.15, "CCSD(T)": 1.87}, {"member": "e⁻ + MnMe(CO)3 → Mn(CO)3 + CH3⁻ (X = Me)", "note": "The methods disagree on the spin of MnMe(CO)3: the triplet is lower in PBE0-D3(BJ), by up to 0.04 eV. The relaxed MnMe(CO)3 is taken as the singlet in every method. ωB97M-V is 0.41 eV from CCSD(T) for this value, so the main value is unsure. Its own record has more doubts.", "ωB97M-V": 2.07, "PBE0-D3(BJ)": 1.93, "r²SCAN-D4": 2.27, "B2GP-PLYP-D3(BJ)": 3.04, "CCSD(T)": 2.48}, {"member": "e⁻ + MnCl(CO)3 → Mn(CO)3 + Cl⁻ (X = Cl)", "note": "ωB97M-V is 0.42 eV from CCSD(T) for this value, so the main value is unsure. The double hybrid lies 0.65 eV outside the other functionals' range for this value. Either side may be wrong, as where one determinant describes a species badly. Its own record has more doubts.", "ωB97M-V": 0.62, "PBE0-D3(BJ)": 0.41, "r²SCAN-D4": 0.79, "B2GP-PLYP-D3(BJ)": 1.44, "CCSD(T)": 1.04}, {"member": "e⁻ + MnBr(CO)3 → Mn(CO)3 + Br⁻ (X = Br)", "note": "ωB97M-V is 0.41 eV from CCSD(T) for this value, so the main value is unsure. The double hybrid lies 0.68 eV outside the other functionals' range for this value. Either side may be wrong, as where one determinant describes a species badly. Its own record has more doubts.", "ωB97M-V": 0.31, "PBE0-D3(BJ)": 0.1, "r²SCAN-D4": 0.47, "B2GP-PLYP-D3(BJ)": 1.15, "CCSD(T)": 0.72}, {"member": "e⁻ + MnI(CO)3 → Mn(CO)3 + I⁻ (X = I)", "note": "ωB97M-V is 0.43 eV from CCSD(T) for this value, so the main value is unsure. The double hybrid lies 0.73 eV outside the other functionals' range for this value. Either side may be wrong, as where one determinant describes a species badly. Its own record has more doubts.", "ωB97M-V": -0.08, "PBE0-D3(BJ)": -0.25, "r²SCAN-D4": 0.1, "B2GP-PLYP-D3(BJ)": 0.83, "CCSD(T)": 0.36}, {"member": "e⁻ + Mn(NH2)(CO)3 → Mn(CO)3 + NH2⁻ (X = NH2, amido)", "note": "ωB97M-V is 0.49 eV from CCSD(T) for this value, so the main value is unsure. CCSD(T) is unsure, since its triples move it by 0.65 eV for this value. Its own record has more doubts.", "ωB97M-V": 2.62, "PBE0-D3(BJ)": 2.5, "r²SCAN-D4": 2.9, "B2GP-PLYP-D3(BJ)": 3.63, "CCSD(T)": 3.1}, {"member": "e⁻ + Mn(OH)(CO)3 → Mn(CO)3 + OH⁻ (X = OH, hydroxo)", "note": "ωB97M-V is 0.51 eV from CCSD(T) for this value, so the main value is unsure. CCSD(T) is unsure, since its triples move it by 0.64 eV for this value. Its own record has more doubts.", "ωB97M-V": 2.47, "PBE0-D3(BJ)": 2.32, "r²SCAN-D4": 2.79, "B2GP-PLYP-D3(BJ)": 3.44, "CCSD(T)": 2.98}], "agreement": {"margin": 0.05, "all methods": {"on_each_member's_sign": {"agree": 7, "disagree": 1}, "on_each_pair's_order": {"agree": 28, "disagree": 0}}, "PBE0-D3(BJ) against ωB97M-V": {"on_each_member's_sign": {"agree": 8, "disagree": 0}, "on_each_pair's_order": {"agree": 28, "disagree": 0}, "mean_difference": -0.15, "mean_absolute_difference_as_percent_of_the_mean_size": 9.2, "mean_absolute_difference_in_changes_between_members_as_percent_of_their_mean_size": 4.9}, "r²SCAN-D4 against ωB97M-V": {"on_each_member's_sign": {"agree": 7, "disagree": 1}, "on_each_pair's_order": {"agree": 28, "disagree": 0}, "mean_difference": 0.19, "mean_absolute_difference_as_percent_of_the_mean_size": 12.4, "mean_absolute_difference_in_changes_between_members_as_percent_of_their_mean_size": 8.9}, "B2GP-PLYP-D3(BJ) against ωB97M-V": {"on_each_member's_sign": {"agree": 7, "disagree": 1}, "on_each_pair's_order": {"agree": 28, "disagree": 0}, "mean_difference": 0.947, "mean_absolute_difference_as_percent_of_the_mean_size": 58.1, "mean_absolute_difference_in_changes_between_members_as_percent_of_their_mean_size": 28.9}, "CCSD(T) against ωB97M-V": {"on_each_member's_sign": {"agree": 6, "disagree": 1}, "on_each_pair's_order": {"agree": 21, "disagree": 0}, "mean_difference": 0.387, "mean_absolute_difference_as_percent_of_the_mean_size": 27.1, "mean_absolute_difference_in_changes_between_members_as_percent_of_their_mean_size": 11.4}}}, {"quantity": "the threshold at 0 K of dissociative ionisation, in eV", "methods_and_checks": ["A threshold is the least energy that an electron has to bring for the parts at rest, with no barrier or resonance calculated, and a negative one means that the step gives out energy. Single points in PySCF, in a triple-zeta basis with diffuse functions (quadruple zeta for CCSD(T)), on ωB97X-D3(BJ) structures, with a shared spin–orbit shift and, unless the value is vertical, zero-point energy. A member may never have been made. Each ion has the lowest form that any start reached. Other isomers weren't searched for, and may lie lower. The check that follows covers only the members that are marked as within it. On 16 measured thresholds of dissociative ionisation (of halomethanes, three hydrides and three carbonyls), ωB97M-V is off by a mean of 0.25 eV (2.1%), which passes the limit of 3% that was set beforehand, as do its trends."], "members": [{"member": "e⁻ + Mn(MeCp)(CO)3 → Mn(CO)3⁺ + MeCp + 2 e⁻ (X = MeCp, methylcyclopentadienyl)", "note": "It's within the check. The double hybrid lies 0.80 eV outside the other functionals' range for this value. Either side may be wrong, as where one determinant describes a species badly.", "ωB97M-V": 10.88, "PBE0-D3(BJ)": 11.08, "r²SCAN-D4": 12.1, "B2GP-PLYP-D3(BJ)": 12.9}, {"member": "e⁻ + MnH(CO)3 → Mn(CO)3⁺ + H + 2 e⁻ (X = H)", "note": "The methods disagree on the spin of MnH(CO)3: the singlet is lower in B2GP-PLYP-D3(BJ), by up to 0.39 eV. The relaxed MnH(CO)3 is taken as the triplet in every method. CCSD(T) is unsure, since its triples move it by 0.85 eV for this value. Its own record has more doubts.", "ωB97M-V": 8.83, "PBE0-D3(BJ)": 9.07, "r²SCAN-D4": 9.76, "B2GP-PLYP-D3(BJ)": 9.13, "CCSD(T)": 9.14}, {"member": "e⁻ + MnMe(CO)3 → Mn(CO)3⁺ + CH3 + 2 e⁻ (X = Me)", "note": "The methods disagree on the spin of MnMe(CO)3: the triplet is lower in PBE0-D3(BJ), by up to 0.04 eV. The relaxed MnMe(CO)3 is taken as the singlet in every method. ωB97M-V is 0.72 eV from CCSD(T) for this value, so the main value is unsure. Its own record has more doubts.", "ωB97M-V": 8.37, "PBE0-D3(BJ)": 8.54, "r²SCAN-D4": 9.44, "B2GP-PLYP-D3(BJ)": 9.45, "CCSD(T)": 9.08}, {"member": "e⁻ + MnCl(CO)3 → Mn(CO)3⁺ + Cl + 2 e⁻ (X = Cl)", "note": "ωB97M-V is 0.67 eV from CCSD(T) for this value, so the main value is unsure. CCSD(T) is unsure, since its triples move it by 1.38 eV for this value.", "ωB97M-V": 10.44, "PBE0-D3(BJ)": 10.61, "r²SCAN-D4": 11.66, "B2GP-PLYP-D3(BJ)": 11.41, "CCSD(T)": 11.12}, {"member": "e⁻ + MnBr(CO)3 → Mn(CO)3⁺ + Br + 2 e⁻ (X = Br)", "note": "ωB97M-V is 0.76 eV from CCSD(T) for this value, so the main value is unsure. CCSD(T) is unsure, since its triples move it by 1.38 eV for this value.", "ωB97M-V": 9.78, "PBE0-D3(BJ)": 10.05, "r²SCAN-D4": 11.1, "B2GP-PLYP-D3(BJ)": 10.85, "CCSD(T)": 10.53}, {"member": "e⁻ + MnI(CO)3 → Mn(CO)3⁺ + I + 2 e⁻ (X = I)", "note": "ωB97M-V is 0.76 eV from CCSD(T) for this value, so the main value is unsure. CCSD(T) is unsure, since its triples move it by 1.38 eV for this value. Its own record has more doubts.", "ωB97M-V": 9.09, "PBE0-D3(BJ)": 9.4, "r²SCAN-D4": 10.4, "B2GP-PLYP-D3(BJ)": 10.21, "CCSD(T)": 9.85}, {"member": "e⁻ + Mn(NH2)(CO)3 → Mn(CO)3⁺ + NH2 + 2 e⁻ (X = NH2, amido)", "note": "ωB97M-V is 0.85 eV from CCSD(T) for this value, so the main value is unsure. CCSD(T) is unsure, since its triples move it by 1.55 eV for this value.", "ωB97M-V": 9.52, "PBE0-D3(BJ)": 9.72, "r²SCAN-D4": 10.73, "B2GP-PLYP-D3(BJ)": 10.74, "CCSD(T)": 10.38}, {"member": "e⁻ + Mn(OH)(CO)3 → Mn(CO)3⁺ + OH + 2 e⁻ (X = OH, hydroxo)", "note": "ωB97M-V is 0.90 eV from CCSD(T) for this value, so the main value is unsure. CCSD(T) is unsure, since its triples move it by 1.56 eV for this value.", "ωB97M-V": 10.42, "PBE0-D3(BJ)": 10.58, "r²SCAN-D4": 11.7, "B2GP-PLYP-D3(BJ)": 11.64, "CCSD(T)": 11.31}], "agreement": {"margin": 0.05, "all methods": {"on_each_member's_sign": {"agree": 8, "disagree": 0}, "on_each_pair's_order": {"agree": 26, "disagree": 1, "too_close_to_tell": 1}}, "PBE0-D3(BJ) against ωB97M-V": {"on_each_member's_sign": {"agree": 8, "disagree": 0}, "on_each_pair's_order": {"agree": 27, "disagree": 0, "too_close_to_tell": 1}, "mean_difference": 0.215, "mean_absolute_difference_as_percent_of_the_mean_size": 2.2, "mean_absolute_difference_in_changes_between_members_as_percent_of_their_mean_size": 5.9}, "r²SCAN-D4 against ωB97M-V": {"on_each_member's_sign": {"agree": 8, "disagree": 0}, "on_each_pair's_order": {"agree": 27, "disagree": 0, "too_close_to_tell": 1}, "mean_difference": 1.2, "mean_absolute_difference_as_percent_of_the_mean_size": 12.4, "mean_absolute_difference_in_changes_between_members_as_percent_of_their_mean_size": 13.9}, "B2GP-PLYP-D3(BJ) against ωB97M-V": {"on_each_member's_sign": {"agree": 8, "disagree": 0}, "on_each_pair's_order": {"agree": 26, "disagree": 1, "too_close_to_tell": 1}, "mean_difference": 1.13, "mean_absolute_difference_as_percent_of_the_mean_size": 11.6, "mean_absolute_difference_in_changes_between_members_as_percent_of_their_mean_size": 46.1}, "CCSD(T) against ωB97M-V": {"on_each_member's_sign": {"agree": 7, "disagree": 0}, "on_each_pair's_order": {"agree": 20, "disagree": 0, "too_close_to_tell": 1}, "mean_difference": 0.709, "mean_absolute_difference_as_percent_of_the_mean_size": 7.5, "mean_absolute_difference_in_changes_between_members_as_percent_of_their_mean_size": 21.3}}}, {"quantity": "the threshold at 0 K of dissociative attachment, with the electron on what remains, in eV", "methods_and_checks": ["A threshold is the least energy that an electron has to bring for the parts at rest, with no barrier or resonance calculated, and a negative one means that the step gives out energy. Single points in PySCF, in a triple-zeta basis with diffuse functions (quadruple zeta for CCSD(T)), on ωB97X-D3(BJ) structures, with a shared spin–orbit shift and, unless the value is vertical, zero-point energy. A member may never have been made. Each ion has the lowest form that any start reached. Other isomers weren't searched for, and may lie lower. Thresholds of attachment aren't checked against measurements."], "members": [{"member": "e⁻ + Mn(MeCp)(CO)3 → Mn(CO)3⁻ + MeCp (X = MeCp, methylcyclopentadienyl)", "note": "The methods disagree on the spin of Mn(CO)3⁻: the singlet is lower in B2GP-PLYP-D3(BJ), by up to 0.24 eV. The relaxed Mn(CO)3⁻ is taken as the triplet in every method. The double hybrid lies 2.26 eV outside the other functionals' range for this value. Either side may be wrong, as where one determinant describes a species badly. Its own record has more doubts.", "ωB97M-V": 3.54, "PBE0-D3(BJ)": 3.05, "r²SCAN-D4": 3.14, "B2GP-PLYP-D3(BJ)": 5.8}, {"member": "e⁻ + MnH(CO)3 → Mn(CO)3⁻ + H (X = H)", "note": "The methods disagree on the spin of MnH(CO)3: the singlet is lower in B2GP-PLYP-D3(BJ), by up to 0.39 eV. The relaxed MnH(CO)3 is taken as the triplet in every method. The methods disagree on the spin of Mn(CO)3⁻: the singlet is lower in B2GP-PLYP-D3(BJ), by up to 0.24 eV. The relaxed Mn(CO)3⁻ is taken as the triplet in every method. Its own record has more doubts.", "ωB97M-V": 1.49, "PBE0-D3(BJ)": 1.04, "r²SCAN-D4": 0.79, "B2GP-PLYP-D3(BJ)": 2.02, "CCSD(T)": 1.27}, {"member": "e⁻ + MnMe(CO)3 → Mn(CO)3⁻ + CH3 (X = Me)", "note": "The methods disagree on the spin of MnMe(CO)3: the triplet is lower in PBE0-D3(BJ), by up to 0.04 eV. The relaxed MnMe(CO)3 is taken as the singlet in every method. The methods disagree on the spin of Mn(CO)3⁻: the singlet is lower in B2GP-PLYP-D3(BJ), by up to 0.24 eV. The relaxed Mn(CO)3⁻ is taken as the triplet in every method. Its own record has more doubts.", "ωB97M-V": 1.03, "PBE0-D3(BJ)": 0.5, "r²SCAN-D4": 0.47, "B2GP-PLYP-D3(BJ)": 2.35, "CCSD(T)": 1.21}, {"member": "e⁻ + MnCl(CO)3 → Mn(CO)3⁻ + Cl (X = Cl)", "note": "The methods disagree on the spin of Mn(CO)3⁻: the singlet is lower in B2GP-PLYP-D3(BJ), by up to 0.24 eV. The relaxed Mn(CO)3⁻ is taken as the triplet in every method. The double hybrid lies 1.20 eV outside the other functionals' range for this value. Either side may be wrong, as where one determinant describes a species badly. Its own record has more doubts.", "ωB97M-V": 3.11, "PBE0-D3(BJ)": 2.57, "r²SCAN-D4": 2.69, "B2GP-PLYP-D3(BJ)": 4.31, "CCSD(T)": 3.24}, {"member": "e⁻ + MnBr(CO)3 → Mn(CO)3⁻ + Br (X = Br)", "note": "The methods disagree on the spin of Mn(CO)3⁻: the singlet is lower in B2GP-PLYP-D3(BJ), by up to 0.24 eV. The relaxed Mn(CO)3⁻ is taken as the triplet in every method. The double hybrid lies 1.31 eV outside the other functionals' range for this value. Either side may be wrong, as where one determinant describes a species badly. Its own record has more doubts.", "ωB97M-V": 2.44, "PBE0-D3(BJ)": 2.01, "r²SCAN-D4": 2.13, "B2GP-PLYP-D3(BJ)": 3.75, "CCSD(T)": 2.66}, {"member": "e⁻ + MnI(CO)3 → Mn(CO)3⁻ + I (X = I)", "note": "The methods disagree on the spin of Mn(CO)3⁻: the singlet is lower in B2GP-PLYP-D3(BJ), by up to 0.24 eV. The relaxed Mn(CO)3⁻ is taken as the triplet in every method. The double hybrid lies 1.35 eV outside the other functionals' range for this value. Either side may be wrong, as where one determinant describes a species badly. Its own record has more doubts.", "ωB97M-V": 1.75, "PBE0-D3(BJ)": 1.36, "r²SCAN-D4": 1.43, "B2GP-PLYP-D3(BJ)": 3.1, "CCSD(T)": 1.97}, {"member": "e⁻ + Mn(NH2)(CO)3 → Mn(CO)3⁻ + NH2 (X = NH2, amido)", "note": "The methods disagree on the spin of Mn(CO)3⁻: the singlet is lower in B2GP-PLYP-D3(BJ), by up to 0.24 eV. The relaxed Mn(CO)3⁻ is taken as the triplet in every method. The double hybrid lies 1.45 eV outside the other functionals' range for this value. Either side may be wrong, as where one determinant describes a species badly. Its own record has more doubts.", "ωB97M-V": 2.19, "PBE0-D3(BJ)": 1.69, "r²SCAN-D4": 1.76, "B2GP-PLYP-D3(BJ)": 3.64, "CCSD(T)": 2.51}, {"member": "e⁻ + Mn(OH)(CO)3 → Mn(CO)3⁻ + OH (X = OH, hydroxo)", "note": "The methods disagree on the spin of Mn(CO)3⁻: the singlet is lower in B2GP-PLYP-D3(BJ), by up to 0.24 eV. The relaxed Mn(CO)3⁻ is taken as the triplet in every method. ωB97M-V is 0.36 eV from CCSD(T) for this value, so the main value is unsure. Its own record has more doubts.", "ωB97M-V": 3.08, "PBE0-D3(BJ)": 2.54, "r²SCAN-D4": 2.74, "B2GP-PLYP-D3(BJ)": 4.54, "CCSD(T)": 3.44}], "agreement": {"margin": 0.05, "all methods": {"on_each_member's_sign": {"agree": 8, "disagree": 0}, "on_each_pair's_order": {"agree": 26, "disagree": 1, "too_close_to_tell": 1}}, "PBE0-D3(BJ) against ωB97M-V": {"on_each_member's_sign": {"agree": 8, "disagree": 0}, "on_each_pair's_order": {"agree": 27, "disagree": 0, "too_close_to_tell": 1}, "mean_difference": -0.484, "mean_absolute_difference_as_percent_of_the_mean_size": 20.8, "mean_absolute_difference_in_changes_between_members_as_percent_of_their_mean_size": 6.2}, "r²SCAN-D4 against ωB97M-V": {"on_each_member's_sign": {"agree": 8, "disagree": 0}, "on_each_pair's_order": {"agree": 27, "disagree": 0, "too_close_to_tell": 1}, "mean_difference": -0.435, "mean_absolute_difference_as_percent_of_the_mean_size": 18.7, "mean_absolute_difference_in_changes_between_members_as_percent_of_their_mean_size": 14.1}, "B2GP-PLYP-D3(BJ) against ωB97M-V": {"on_each_member's_sign": {"agree": 8, "disagree": 0}, "on_each_pair's_order": {"agree": 26, "disagree": 1, "too_close_to_tell": 1}, "mean_difference": 1.36, "mean_absolute_difference_as_percent_of_the_mean_size": 58.4, "mean_absolute_difference_in_changes_between_members_as_percent_of_their_mean_size": 46.3}, "CCSD(T) against ωB97M-V": {"on_each_member's_sign": {"agree": 7, "disagree": 0}, "on_each_pair's_order": {"agree": 20, "disagree": 0, "too_close_to_tell": 1}, "mean_difference": 0.173, "mean_absolute_difference_as_percent_of_the_mean_size": 10.9, "mean_absolute_difference_in_changes_between_members_as_percent_of_their_mean_size": 21.4}}}]}